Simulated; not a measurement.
{"formula": "Zr5NbZn4", "space_group": "P4/mmm", "property": "orbital make-up of the electronic states", "method": {"name": "r²SCAN, with Löwdin's projections of the states", "program": "our DFT code", "known_error": "In our tests on 61 crystals, our DFT code and VASP agreed within 0.05 eV on a centre and 1 point on a share nine times in ten, but another choice of orbitals often changes a share by 10 to 60% of itself, and typically moves a centre by 0.1 eV, or by 0.3 for an early metal's d and 0.7 for a metal's p."}, "notes": ["Our DFT code projects the states on free atoms' orbitals, made orthogonal by Löwdin's method, and our own script averages over energy, so counts and shares are approximate.", "A shell's centre is the mean energy of the middle 80% of its filled states, over all its element's atoms, and its marks are the means around their 10% and 90% points. Its count includes its share of the bonds, so a formally empty shell has one too.", "In our tests against measurement (in arXiv:1505.05245 and arXiv:2007.11150), r²SCAN put the d states of Zn and Cd 1.6 to 3.2 eV too high.", "Energies are from the Fermi level, and states are counted down to −17 eV. A shell may have gaps between its marks, so its centre is a mean and needn't be a level. Weight in a distant band can pull a mark far out, and the centre too.", "Densities of states are of both spins, and are converged to about 5%, except beside narrow peaks and in dips. Those at the Fermi level are averaged over about 0.1 eV, so beside a steep edge they take in its tail.", "The rest of the states lies in shells that aren't named, such as most elements' outer s, or in no orbital, as between the atoms. Most metals' empty p shells aren't projected on, so their neighbours' counts and shares take in part of that weight."], "values": {"filled_shells": {"Zr 4d": {"electrons_per_atom": 3.4, "centre_eV": -1.54, "lower_mark_eV": -4.4, "upper_mark_eV": -0.3}, "Nb 4d": {"electrons_per_atom": 4.4, "centre_eV": -1.3, "lower_mark_eV": -2.7, "upper_mark_eV": -0.3}, "Zn 3d": {"electrons_per_atom": 9.9, "centre_eV": -7.19, "lower_mark_eV": -7.3, "upper_mark_eV": -7.0}}, "states_at_the_fermi_level_per_eV_per_atom": 0.67, "mean_states_per_eV_per_atom_in_ranges_from_the_fermi_level": {"−1.5 to 0 eV": 0.97, "−0.3 to 0 eV": 0.91, "0 to 0.3 eV": 0.53, "0 to 1.5 eV": 0.64}, "shares_at_the_fermi_level_percent": {"Zr 4d": 57, "Nb 4d": 21, "Zn 3d": 1, "the rest": 21}, "states_at_the_fermi_level_per_eV_per_atom_of_its_element": {"Zr 4d": 0.77, "Nb 4d": 1.38, "Zn 3d": 0.012}}, "structure": {"cell": {"a": 3.37, "c": 16.598}, "sites": [["Zr", "1a", 0, 0, 0], ["Zr", "2g", 0, 0, 0.1976], ["Zr", "2g", 0, 0, 0.3968], ["Nb", "1d", 0.5, 0.5, 0.5], ["Zn", "2h", 0.5, 0.5, 0.0984], ["Zn", "2h", 0.5, 0.5, 0.2967]], "relaxed_in": "r²SCAN", "starting_structure": "a calculated one from the Alexandria database"}, "ground_state": {"method": "r²SCAN", "program": "our DFT code", "energy_above_hull_meV_per_atom": 29, "magnetic_order": "none"}, "notes_on_the_results": {"notes": ["Within 1.5 eV of the Fermi level the density of states, per eV and atom and averaged over about 0.1 eV, is highest (1.36) at −0.55 eV. It stays above half of that from −1.13 to −0.03 eV. Within 1.5 eV of the Fermi level it is lowest (0.47) at +0.20 eV."]}, "run_times": {"this_property": ["Our DFT code, r²SCAN single point with density of states (10 atoms, 363 k-points, 1,444-point k-mesh for the density of states): 19 s on 16 vCPUs (AMD EPYC)."]}}